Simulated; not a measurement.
{"material": "amorphous Al₄₆Lu₃₈Hf₁₆ oxide", "nominal_atomic_percent": {"Al": 17.83, "Hf": 6.2, "Lu": 14.73, "O": 61.24}, "how_its_cells_were_made": "The learned potential PET-MAD-S 1.6 cooled 6 melts of about 98 atoms (starting temperature 3400 to 4100 K) at 75 to 90 K/ps, with its pressure corrected to DFT's, to 45% of their starting temperature, and then to 300 K in a few ps. VASP, in r²SCAN+rVV10 without spin, then relaxed each glass's atoms and volume at 0 K. Springs kept the hot anions from pairing. So fast a quench leaves more disorder than a real glass has, and the composition may really crystallise or unmix.", "cell": "Number 6 of 6. One cell's values scatter about the glass's.", "atoms_in_the_cell": {"Al": 17, "Hf": 6, "Lu": 15, "O": 60}, "structure": {"method": "A learned potential's quench, last relaxed in r²SCAN+rVV10 by our DFT code.", "cubic_cell_side_angstrom": 10.602, "positions_angstrom": {"Al": [[6.15, 1.91, 6.82], [2.48, 5.11, 4.05], [1.96, 5.97, 8.85], [7.85, 7.26, 0.58], [4.22, 1.3, 2.71], [10.51, 4.53, 4.56], [0.58, 2.89, 0.8], [1.35, 2.9, 8.48], [4.32, 4.28, 8.15], [8.92, 1.74, 8.37], [2.6, 8.57, 8.27], [0.28, 6.8, 2.97], [2.72, 6.69, 1.18], [9.58, 9.57, 3.97], [5.99, 5.17, 0.09], [8.17, 9.68, 6.8], [7.33, 10.1, 9.77]], "Hf": [[9.3, 4.91, 9.27], [7.59, 7.25, 3.99], [4.18, 6.93, 6.12], [8.04, 4.2, 6.01], [4.82, 10.37, 8.42], [0.56, 0.1, 6.38]], "Lu": [[5.6, 4.11, 3.62], [5.24, 9.37, 1.75], [6.26, 2.26, 10.58], [3.34, 3.75, 0.91], [7.72, 1.42, 4.05], [5.6, 9.62, 5.09], [9.45, 0.1, 1.18], [0.26, 7.19, 6.38], [8.63, 4.21, 1.88], [2.14, 9.56, 0.53], [6.78, 7.11, 7.96], [0.57, 1.78, 3.55], [2.09, 9.26, 3.77], [10.26, 8.28, 9.28], [3.19, 2.21, 5.79]], "O": [[7.15, 5.37, 4.59], [9.51, 7.83, 3.3], [9.18, 6.67, 10.25], [1.29, 6.43, 4.47], [5.77, 10.33, 10.49], [2.48, 4.28, 8.12], [6.58, 2.89, 5.24], [8.98, 8.13, 7.51], [7.8, 2.65, 7.4], [4.72, 3.1, 6.98], [4.56, 1.97, 1.15], [1.5, 3.74, 4.73], [7.56, 4.22, 10.5], [1.74, 2.55, 10.13], [2.7, 5.56, 10.4], [7.92, 5.31, 7.76], [9.78, 0.61, 4.92], [1.55, 1.7, 7.22], [4.99, 3.97, 9.76], [3.99, 2.64, 3.82], [10.25, 4.28, 0.33], [4.54, 0.54, 6.51], [8.24, 1.04, 9.92], [6.88, 9.44, 8.2], [0.22, 5.99, 8.4], [1.05, 9.13, 7.56], [4.0, 5.35, 4.87], [8.22, 8.92, 5.14], [3.81, 8.05, 1.04], [0.23, 9.95, 10.41], [1.4, 7.71, 1.95], [3.05, 10.11, 9.26], [1.81, 7.76, 9.66], [9.84, 2.14, 1.73], [1.77, 2.73, 2.07], [4.32, 8.53, 7.69], [2.72, 5.36, 2.36], [4.97, 5.85, 7.7], [7.74, 6.33, 2.05], [8.17, 8.99, 0.22], [0.39, 9.0, 5.11], [6.1, 8.24, 3.28], [3.69, 8.53, 4.94], [9.31, 3.2, 4.53], [7.06, 0.4, 6.06], [10.27, 5.16, 2.93], [9.7, 5.46, 5.78], [7.1, 2.83, 2.47], [6.43, 6.8, 10.18], [10.14, 3.05, 8.51], [3.29, 10.42, 2.28], [5.23, 4.8, 1.6], [6.13, 7.56, 5.91], [1.96, 0.6, 4.85], [0.39, 10.3, 2.69], [9.42, 0.24, 7.56], [5.58, 0.37, 3.4], [5.89, 1.46, 8.6], [2.39, 6.91, 7.28], [8.3, 10.32, 2.88]]}}, "density": {"method": "The volume that VASP's r²SCAN+rVV10 gave after the learned potential's quench.", "known_error": "It was 4% from the measured density (root mean square) in 45 oxide glasses and dense films.", "g_per_cm3": 7.13}, "thermal_conductivity": {"method": "Calculated by the harmonic theory of Allen and Feldman, in r²SCAN+rVV10 without spin, by our plane-wave PAW DFT code. That relaxed the cell's atoms again at its volume, to 0.003 eV/Å, and found its force constants by perturbation theory, at 500 eV and Γ. They were interpolated to 4×4×4 wavevectors, with the long-ranged forces of the Born charges. A mode's diffusivity sums its couplings to the others by the heat flux, and we gave that sum's delta function a Gaussian's standard deviation of 1.3 meV, which is four spacings of the lower half of the modes. The modes have Bose–Einstein statistics, and the structure is frozen at every temperature. Anharmonicity, the long free paths of sound waves, any electrons' heat and a film's interfaces are left out.", "known_error": "It usually reads low, and it failed its check on films. For about 55 bulk oxide glasses at room temperature, it gave a median 0.8 of the measured value, and 0.65 to 1.1 for eight in ten. About a quarter of those were measured as diffusivities, which we multiplied by our own heat capacities. For 19 oxide and nitride films the median was 0.8 too, but that range was 0.5 to 1.6, and it predicted the changes between one laboratory's films no better than assuming none. In–Zn and In–Ga–Zn oxides read 0.45 to 0.75, and no oxide of Hf or Zr could be checked. Other temperatures are nearly unchecked, and the cold values can be much lower still, as Si₃N₄'s was at 100 K.", "at_300_k_w_per_m_k": 0.779, "along_x_y_and_z_at_300_k_w_per_m_k": [0.759, 0.823, 0.756], "by_temperature_w_per_m_k": {"100 K": 0.354, "150 K": 0.505, "200 K": 0.624, "250 K": 0.714, "300 K": 0.779, "400 K": 0.864, "500 K": 0.912, "600 K": 0.941}}, "dielectric_response": {"method": "Perturbation theory in r²SCAN+rVV10 by our DFT code, on a shifted 2×2×2 mesh, with the ions' part from the harmonic modes at Γ. One soft mode can dominate that part in a cell.", "known_error": "These weren't themselves checked against measurements. In 356 oxide cells both constants were a median 2% above those of a method in VASP, whose static constant erred by about 25% against measured oxides. That one was 1.6 to 1.8 times too high for five of nine films with much La or Zr, and only 0.4 to 0.6 of the four highest measured constants, those of Nb₂O₅, SrTa₂O₆, LaLuO₃ and a bismuth borate.", "electronic_dielectric_constant": 3.56, "static_dielectric_constant": 13.6, "mean_born_charges_e": {"Al": 2.79, "Hf": 4.7, "Lu": 3.66, "O": -2.18}}, "run_times": ["r²SCAN+rVV10 relaxation, perturbation theory with a field and Allen–Feldman sums in our DFT code (98 atoms): 700 s on 16 vCPUs (AMD EPYC)."]}